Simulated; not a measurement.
{"formula": "Cs3PrHo2S6", "space_group": "C2/m", "property": "refractive index and optical absorption", "method": {"name": "r²SCAN+rVV10 by independent particles, moved to HSE06's gap, without excitons, local fields, phonons or spin–orbit coupling", "program": "our DFT code", "known_error": "We have no test with 4f electrons held in the core, and in our tests on 54 other crystals with direct gaps over 1.2 eV, it missed the refractive index measured below the gap by 3% on average."}, "notes": ["The 4f electrons of Pr and Ho are held in the core, so every transition from or to them is missing, and the real crystal can absorb light below these onsets.", "The onsets share the error of HSE06's gap. In our tests on six semiconductors with 4f electrons in the core, HSE06's gap was narrower than the measured one, mostly an edge of absorption, by 0.35 eV on average and by up to 0.6.", "Coordinates of k are in the reciprocal axes of the conventional cell.", "The remaining notes are on the crystal's structure and ground state.", "Pr and Ho are calculated as trivalent, with their 4f electrons held in the core, so those moments and levels are left out. Their PAW files are pslibrary's, regenerated with an added f projector that was set by agreement with VASP.", "The gap in r²SCAN+rVV10 is usually too narrow, but the 4f levels that are left out, above all Pr's and Tb's, can really lie inside a wide gap, and make the real one narrower still."], "values": {"refractive_index_at_long_wavelengths": 2.18, "electronic_permittivity": 4.74, "refractive_index_at_589_nm": 2.28, "refractive_index_at_589_nm_by_polarisation": {"perpendicular to the ab plane": 2.23, "along b": 2.31, "along a": 2.31}, "birefringence_at_long_wavelengths": 0.064, "birefringence_at_589_nm": 0.081, "abbe_number": 15, "onset_of_direct_absorption_at_1_per_μm_eV": 3.51, "onset_above_band_gap_eV": 0.51, "onset_of_direct_absorption_at_10_per_μm_eV": 3.67, "direct_absorption_at_589_nm_per_μm": 0, "efficiency_of_an_ideal_solar_cell_0.5_μm_thick_by_direct_absorption_percent": 1.2}, "structure": {"cell": {"a": 7.108, "b": 12.311, "c": 8.375, "beta": 106.44}, "sites": [["Cs", "2a", 0, 0, 0], ["Cs", "4g", 0, 0.3355, 0], ["Pr", "2d", 0, 0.5, 0.5], ["Ho", "4h", 0, 0.1668, 0.5], ["S", "4i", 0.2157, 0, 0.6838], ["S", "8j", 0.2345, 0.3272, 0.6849]], "relaxed_in": "r²SCAN+rVV10", "starting_structure": "a calculated one from the Alexandria database"}, "ground_state": {"method": "r²SCAN+rVV10", "program": "our DFT code", "energy_above_hull_meV_per_atom": 8, "magnetic_order_without_4f_moments": "none"}, "notes_on_the_results": {"notes": ["Every transition is moved up by 0.62 eV, which makes the least direct gap 3.31 eV, as in HSE06. The band gap in HSE06 is 2.99 eV, and without phonons nothing is absorbed between the two.", "The transition across r²SCAN+rVV10's least direct gap, at a point near k = (0.5, 0.39, −0.5), is weak: its Kane energy 2|p|²/m is 0.03 eV, as a mean over polarisations. The first transition at that point whose mean Kane energy is 1 eV or more lies 0.27 eV higher.", "The polarisations' onsets lie close together: their spread, from where one reaches 1 per μm to where all do, is 0.04 eV.", "Up to 10 eV, the mean ε₂, smoothed by 0.1 eV, has peaks of 5.3 at 4.5 eV and 8.4 at 7.7 eV.", "Sunlight (AM1.5G) offers 1.9 mA/cm² above the band gap of 2.99 eV, of which a film 500 nm thick on a mirror, with no reflection at its front, absorbs 0.5 by direct transitions. With only the radiative loss of a perfect absorber with that gap, a film's efficiency would be 1.2%. With so indirect a gap a real film also absorbs with a phonon's help, as silicon does, and could be far more efficient."]}, "run_times": {"this_property": ["Our DFT code, HSE06 single point with band energies (12 atoms, 30 k-points, bands at 6 k-points): 3.5 min on 16 vCPUs (Intel Xeon).", "Our DFT code, r²SCAN+rVV10 single point with independent-particle optics (12 atoms, 48 k-points, 126 bands, k·p interpolation between the k-points): 1.7 min on 4 vCPUs (Intel Xeon).", "Our DFT code, r²SCAN+rVV10 single point with independent-particle optics (12 atoms, 48 k-points, 1 k-point for the optics, 42 empty bands): 49 s on 4 vCPUs (Intel Xeon).", "Together these used 65 vCPU-minutes."]}}